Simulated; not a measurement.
{"formula": "Au8In2Ge", "space_group": "Immm", "property": "band gap", "method": {"name": "HSE06, without phonons or spin–orbit coupling", "program": "dft", "known_error": "In our tests HSE06 closed several narrow gaps, of up to 0.3 eV, and an optical one of 0.75 eV. A zero can also be false where the real crystal has a lower symmetry."}, "structure": {"cell": {"a": 4.034, "b": 8.769, "c": 11.864}, "sites": [["Au", "4g", 0, 0.2471, 0], ["Au", "4i", 0, 0, 0.1674], ["Au", "8l", 0, 0.2363, 0.3348], ["In", "4j", 0.5, 0, 0.3534], ["Ge", "2b", 0, 0.5, 0.5]], "relaxed_in": "r²SCAN", "starting_structure": "a calculated one from the Alexandria database"}, "values": {"band_gap_eV": 0.0, "band_gap_with_spin_orbit_eV": null}, "ground_state": {"method": "r²SCAN", "program": "dft", "energy_above_hull_meV_per_atom": 59, "band_gap_eV": 0.0, "band_gap_with_spin_orbit_eV": 0.0, "magnetic_order": "none"}, "notes_on_the_results": {"notes": ["HSE06 with spin–orbit coupling wasn't run, since so plain a metal would have no gap with it either."]}, "run_times": {"this_property": ["HSE06 single point with band energies (11 atoms, 81 k-points, bands at 13 k-points): 43 s on 16 vCPUs (Intel Xeon)."]}}